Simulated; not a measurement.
{"formula": "Ag2InAlSe4", "space_group": "I-4", "property": "second-order optical susceptibility", "method": {"name": "r²SCAN perturbation theory to third order, for the electrons at low frequency with the ions held, on the structure from r²SCAN+rVV10", "program": "The DFT code, with our own scripts for the figures over directions", "known_error": "In our tests on CdTe, ZnGeP₂, GaAs and ZnO, whose gaps in r²SCAN are under 1.5 eV, the largest entries were 1.2, 1.2, 1.35 and 3.2 times those measured with infrared light (ZnO's by Zu et al., arXiv:2304.14532), and a smaller entry was far rougher."}, "notes": ["The response has local fields but no excitons, and keeps r²SCAN's own gap, which is about 1.1 eV on its k-mesh, though a mesh can miss the band edges.", "d is half of χ⁽²⁾, in Voigt's notation with x, y and z along a, b and c. Symmetry, and Kleinman's at low frequency, gives the entries that aren't listed, and all change sign in the inverted crystal.", "A powder's d is Kurtz and Perry's root mean square over orientations, which ignores phase matching. The largest d is a size, without its sign.", "The remaining notes are on the crystal's structure and ground state.", "r²SCAN+rVV10 puts Cu's and Ag's filled d levels too high, so such a compound's gap is typically 0.6 to 1.1 eV too narrow, and can close."], "structure": {"cell": {"a": 6.049, "c": 11.323}, "sites": [["Ag", "2a", 0, 0, 0], ["Ag", "2c", 0, 0.5, 0.25], ["In", "2b", 0, 0, 0.5], ["Al", "2d", 0, 0.5, 0.75], ["Se", "8g", 0.2292, 0.2652, 0.632]], "relaxed_in": "r²SCAN+rVV10", "starting_structure": "a calculated one from the Materials Project"}, "values": {"powder_d_pm_per_V": 28.5, "largest_d_with_pump_and_harmonic_polarised_alike_pm_per_V": 39.0, "light_polarised_for_that_d": "at θ = 55° from z and φ = −27° from x", "d_pm_per_V": {"d14": 27.5, "d31": -19.5}, "refractive_indices_for_light_polarised": {"across c": 2.654, "along c": 2.627}, "miller_ratio_pm_per_V": 0.132}, "ground_state": {"method": "r²SCAN+rVV10", "program": "dft", "energy_above_hull_meV_per_atom": 1, "magnetic_order": "none"}, "notes_on_the_results": {"notes": ["Miller's ratio is the powder's d over the cube of the mean linear susceptibility. The run bounds its own numerical error at 0.40 pm/V in an entry of d."]}, "run_times": {"this_property": ["r²SCAN DFPT Raman tensors and χ⁽²⁾ with their ground state (8 atoms, 4×4×4 k-mesh, 640-point k-mesh for the field's response in a reduced basis): 2.4 h on 16 vCPUs (Intel Xeon)."]}}